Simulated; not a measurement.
{"formula": "CaLa2NbO6", "space_group": "R-3", "property": "effective masses", "method": {"name": "r²SCAN without spin–orbit coupling or phonons, as the bare bands' conductivity masses, averaged over each edge's carriers at 300 K", "program": "The DFT code and BoltzTraP2 26.3.1"}, "notes": ["A carrier's mass is the harmonic mean over directions.", "The distance to the next band is the least at one k-point, among the states within 0.1 eV of the edge.", "A density-of-states mass is that of one band with both spins which would hold as many carriers.", "The moments are held in their order, which a real crystal may have lost at 300 K. Another order, even of nearly the same energy, can halve or double a heavy mass.", "Coordinates of k are in the reciprocal axes of the conventional cell.", "The remaining notes are on the crystal's structure and ground state.", "r²SCAN can choose the wrong magnetic order, or give one to a crystal that really has none."], "caution": "Some of these results are doubtful; see the notes after them.", "values": {"electron_mass_mₑ": 4.7, "electron_masses_by_direction_mₑ": {"in the ab plane": 5.4, "along c": 3.8}, "electron_density_of_states_mass_mₑ": 6.4, "effective_density_of_conduction_states_at_300_K_per_cm3": 4e+20, "conduction_bottom_at": "Γ", "distance_to_the_next_conduction_band_of_its_spin_eV": 0.0, "distance_to_the_conduction_bottom_of_the_other_spin_eV": 0.0, "hole_mass_mₑ": 3.9, "hole_masses_by_direction_mₑ": {"in the ab plane": 10, "along c": 1.8}, "hole_density_of_states_mass_mₑ": 3.0, "effective_density_of_valence_states_at_300_K_per_cm3": 1.3e+20, "valence_top_at": "zone-boundary point k = (0, 0, 1.5)", "distance_to_the_next_valence_band_of_its_spin_eV": "over 3", "distance_to_the_valence_top_of_the_other_spin_eV": "over 3"}, "structure": {"cell": {"a": 6, "c": 13.705}, "sites": [["Ca", "3a", 0, 0, 0], ["La", "6c", 0, 0, 0.2645], ["Nb", "3b", 0, 0, 0.5], ["O", "18f", 0.0294, 0.408, 0.2497]], "relaxed_in": "r²SCAN", "starting_structure": "a calculated one from the Alexandria database"}, "ground_state": {"method": "r²SCAN", "program": "dft", "energy_above_hull_meV_per_atom": 74, "magnetic_order": "ferromagnetic", "kind_of_order_is_decided_in_this_method": false}, "notes_on_the_results": {"notes": ["Holes, whose edge lies at the zone-boundary point k = (0, 0, 1.5): 9.98 mₑ in the ab plane and 1.75 along c, with a harmonic mean of 3.89. Their density-of-states mass, that of one band with both spins which would hold as many carriers as all their valleys do, is 3.03 mₑ. At the edge's own wavevector, the next band of its spin lies 4.25 eV lower. Among the states within 0.1 eV of the edge, that vertical distance falls to about 3.70 eV. The other spin's edge lies about 3.57 eV lower.", "The gap of these bands, 0.81 eV, is well under HSE06's, 1.76, so their edges may be other states than the real ones, or have other shapes.", "The remaining notes are on the crystal's structure and ground state.", "The magnetic order is undecided, since the lowest states are too close to rank with confidence.", "The gap depends on the order: in r²SCAN and on the same k-points, another state, with opposed spins and no net moment, has a gap that is 0.14 eV wider.", "Without a U, the gap in r²SCAN of a compound with moments on an open d shell can be several times too narrow."], "on_the_method": {"known_error": "We have no test on magnets or on bands as narrow as its electrons' and holes', whose masses depend strongly on the functional, and whose real carriers often hop as small polarons."}}, "run_times": {"this_property": ["r²SCAN single point with band energies, 5 runs (10 atoms, 400 k-points, spin-polarised): from 11 s (bands at 60 k-points) to 27 s (bands at 320 k-points) on 16 vCPUs (AMD EPYC), summing to 1.7 min.", "BoltzTraP2, band interpolation and Boltzmann transport (10 atoms, 6 bands, 586 irreducible k-points): 8 s on 4 vCPUs (AMD EPYC).", "Together these used 27 vCPU-minutes."]}}